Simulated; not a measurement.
{"formula": "KEuSiS4", "space_group": "P2_1", "property": "relaxed structure and ground state", "method": {"name": "PBEsol", "program": "dft", "in_general": "The crystal is relaxed with density functional theory in a plane-wave PAW code, using PBEsol, a GGA functional, with spin. DFT starts from a learned potential's guess (PET-MAD or PET-OMat) where that lies near the starting structure, and from the starting structure too where the guess goes far. A few collinear magnetic orders are tried wherever a moment survives, and the relaxation keeps the starting symmetry unless such an order lowers it. All this is at 0 K, for perfectly ordered crystals, without zero-point energy, spin–orbit coupling, a Hubbard U or long-range dispersion forces.", "caveats": ["PBEsol puts Eu's filled 4f levels too high, which narrows the gap of a compound of divalent Eu or closes it, and its volume can be 10% too small.", "The ground state's runs didn't search the filling of the open d or f shell, so a state of lower energy, perhaps with a gap, may have been missed."]}, "notes": ["PBEsol puts Eu's filled 4f levels too high, which narrows the gap of a compound of divalent Eu or closes it, and its volume can be 10% too small."], "caution": "Some of these results are doubtful; see the notes after them.", "structure": {"cell": {"a": 6.474, "b": 6.495, "c": 8.626, "beta": 107.83}, "sites": [["K", "2a", 0.2268, 0, 0.4336], ["Eu", "2a", 0.2703, 0.026, 0.947], ["Si", "2a", 0.2811, 0.4858, 0.1811], ["S", "2a", 0.0868, 0.439, 0.9358], ["S", "2a", 0.0874, 0.4842, 0.3369], ["S", "2a", 0.4781, 0.7503, 0.7703], ["S", "2a", 0.4772, 0.7554, 0.2124]], "relaxed_in": "PBEsol", "starting_structure": "a measured one from the Crystallography Open Database", "before_relaxation": {"space_group": "P2_1", "cell": {"a": 6.426, "b": 6.582, "c": 8.566, "beta": 107.83}, "sites": [["K", "2a", 0.2251, 0, 0.434], ["Eu", "2a", 0.2701, 0.02, 0.9493], ["Si", "2a", 0.2835, 0.4871, 0.18], ["S", "2a", 0.0858, 0.441, 0.9343], ["S", "2a", 0.0884, 0.4863, 0.3355], ["S", "2a", 0.4795, 0.751, 0.7733], ["S", "2a", 0.4811, 0.7504, 0.2095]]}}, "values": {"volume_Å3_per_atom": 24.66, "density_g_per_cm3": 3.34, "formation_energy_eV_per_atom": -1.322, "band_gap_eV": 0.0, "magnetic_order": "ferromagnetic", "net_spin_moment_μB_per_formula_unit": 6.0, "largest_atomic_spin_moment_μB": 6.35}, "measured": ["Measured at 170 K: a = 6.426 Å, b = 6.582 Å, c = 8.566 Å and β = 107.83° (Evenson and Dorhout, Inorganic Chemistry, 2001; COD 4319634). The relaxed volume is 0.1% larger. In the measured cell, the relaxed fractional coordinates put every atom within 0.05 Å of its measured place."], "notes_on_the_results": {"notes": ["Relaxed KEuSiS₄: space group P2_1, 14 atoms in the primitive cell, 24.66 Å³ per atom, 3.34 g/cm³", "Neighbours: K has 8 S at 3.24 to 3.50 Å. Eu has 7 S at 2.82 to 2.93 Å. Si has 4 S (1 at 2.10 and 3 at 2.13 Å) [SiS₄ tetrahedron, angles 101 to 114°]. S1 has 1 Si at 2.13 Å, 2 Eu at 2.85 and 2.92 Å and 1 K at 3.24 Å. S2 has 1 Si at 2.10 Å, 1 Eu at 2.82 Å and 3 K (1 at 3.25, 1 at 3.31 and 1 at 3.50 Å). S3 and S4 have 1 Si at 2.13 Å, 2 Eu at 2.86 to 2.93 Å and 2 K at 3.27 to 3.49 Å. The shortest Eu–Si distance is 3.41 Å and K–Si 3.84 Å.", "Formation energy: −1.322 eV per atom, from bcc K (space group Im-3m), bcc Eu (space group Im-3m, antiferromagnetic in PBEsol), Si (space group Fd-3m) and orthorhombic S₈ (space group Fddd).", "A moment of about 6 μB marks Eu as trivalent, or nearly so. The real trivalent ion has no moment in its ground state, since its orbital moment, which is left out here, cancels its spin. Functionals also tend to put its one empty majority-spin 4f level too low, which can make a gap far too narrow.", "Magnetism: undecided, since the lowest states are too close to rank with confidence. One has opposed spins and no net moment, and the results here are for another, which is ferromagnetic, with a net moment of 6.00 μB per formula unit (μ₀M = 0.405 T). The moments within atomic spheres, whose radii are about 0.4 of each atom's shortest bond and so grow with it, are Eu 6.35, S1 −0.06, S2 −0.05, S3 −0.08, S4 −0.09 μB.", "This is the lowest state found from 11 collinear starts. On the structure relaxed from parallel spins, rougher runs with fewer k-points give the states these energies in meV per Eu, by the share of Eu–Eu pairs that are opposed: parallel, 0; none at 4.31 Å, none at 5.06 Å and all at 8.11 Å, +2.6; 1/4 at 4.31 Å, 1/4 at 5.06 Å and 1/4 at 8.11 Å, +16.3; none at 4.31 Å, all at 5.06 Å and none at 8.11 Å, +20; all at 4.31 Å, none at 5.06 Å and all at 8.11 Å, +30. With the full k-points, and relaxed only where that promised a gain, the best other state lies 2.7 meV per Eu higher. The list leaves out further states, from +22 up.", "Band gap (PBEsol): none, as the valence and conduction bands overlap, by at least 0.19 eV. The density of states at the Fermi level, averaged over about 0.1 eV, is 0.90 per eV per atom. Its spin polarisation is 99%, in favour of the majority spin. It is a half-metal: the minority spin has a gap of 3.15 eV, with the Fermi level 0.09 eV above the gap's lower edge. But PBEsol puts europium's filled 4f states too high, which often closes a gap, and makes what is said of the two spins unreliable. The electrons here nearly fill whole bands, so the real crystal may well be a semiconductor."], "on_the_method": {"caveats": ["A moment of about 6 μB marks Eu as trivalent, or nearly so. The real trivalent ion has no moment in its ground state, since its orbital moment, which is left out here, cancels its spin. Functionals also tend to put its one empty majority-spin 4f level too low, which can make a gap far too narrow.", "The density of states at the Fermi level, averaged over about 0.1 eV, is 0.90 per eV per atom. Its spin polarisation is 99%, in favour of the majority spin. It is a half-metal: the minority spin has a gap of 3.15 eV, with the Fermi level 0.09 eV above the gap's lower edge. But PBEsol puts europium's filled 4f states too high, which often closes a gap, and makes what is said of the two spins unreliable."]}}, "run_times": {"this_calculation": ["PBEsol single point, 4 runs (14 atoms, spin-polarised): from 24 s (24 k-points) to 42 s (96 k-points, light settings) on 4 vCPUs (Intel Xeon), summing to 2.4 min.", "PBEsol single point, 15 runs (spin-polarised): from 8 s (14 atoms, 120 k-points, light settings) to 2.8 min (28 atoms, 140 k-points) on 16 vCPUs, summing to 7.2 min.", "PBEsol relaxation (14 atoms, 120 k-points, spin-polarised, 7 steps): 48 s on 16 vCPUs (AMD EPYC).", "PBEsol single point with band energies, 3 runs (14 atoms, 280 k-points, spin-polarised): from 39 s (bands at 10 k-points) to 60 s (bands at 216 k-points) on 16 vCPUs, summing to 2.4 min.", "Together these used 2.9 vCPU-hours."]}}